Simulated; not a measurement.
{"formula": "MgGa5O8", "space_group": "F-43m", "property": "Bader charges", "method": {"name": "r²SCAN, with Bader's analysis of the density", "program": "our DFT code", "known_error": "In our tests on over 100 crystals, our DFT code's and VASP's mean charges of an element differed by 0.01 e in the median, and by about 0.3 e at most, in perchlorates, where our DFT code's match a calculation with all the electrons."}, "notes": ["Sites are numbered by element in the order of the structure's list, and are given only where an element's atoms differ by 0.05 e or more.", "A Bader charge is not an oxidation state: in a salt it's usually smaller, and in an alloy it also counts how the atoms share the space.", "Our own script averages the atoms' charges, and gives any maximum of the density on a bond between two like atoms of a non-metal or metalloid to those atoms.", "Electrons between the atoms, as in an electride, count as an atom's unless the density has a maximum there."], "structure": {"cell": {"a": 8.416}, "sites": [["Mg", "4a", 0, 0, 0], ["Ga", "4c", 0.25, 0.25, 0.25], ["Ga", "16e", 0.6265, 0.6265, 0.6265], ["O", "16e", 0.386, 0.386, 0.386], ["O", "16e", 0.8632, 0.8632, 0.8632]], "relaxed_in": "r²SCAN", "starting_structure": "a calculated one from the Alexandria database"}, "values": {"mean_charges_e": {"Mg": 1.75, "Ga": 1.87, "O": -1.39}, "charges_of_unlike_sites_e": {"Ga1": 1.58, "Ga2": 1.94, "O1": -1.34, "O2": -1.43}, "mean_basin_volumes_Å3": {"Mg": 5.3, "Ga": 8.2, "O": 12.9}}, "ground_state": {"method": "r²SCAN", "program": "our DFT code", "energy_above_hull_meV_per_atom": 117, "magnetic_order": "none"}, "notes_on_the_results": {"notes": ["The remaining notes are on the crystal's structure and ground state.", "The ground state's Fermi level lies about 2.5 eV above a gap of about 2.8 eV, with 1 electron between them for every 14 atoms, and about 0.7 eV below a gap of about 0.4 eV, with 1 hole between them for every 14 atoms."]}, "run_times": {"this_property": ["Our DFT code, r²SCAN single point with Bader charges (14 atoms, 9×9×9 k-mesh): 16 s on 4 vCPUs (AMD EPYC)."]}}